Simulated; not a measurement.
{"defect": "a dangling bond on Ge, backed by two Si and one Ge", "passivant": "N in place of the Ge", "place": "1.4 Å into the Si₀.₅Ge₀.₅ from interface 1, relaxed Si₀.₅Ge₀.₅(001) under SiO₂", "stack": "SiO₂ on relaxed Si₀.₅Ge₀.₅(001)", "series": ["one dangling bond's passivants (at H107, a dangling bond on Ge, backed by two Si and one Ge) in a stack of SiO₂ on relaxed Si₀.₅Ge₀.₅(001), by the passivant", "N in place of the Ge on the dangling bonds in a stack of SiO₂ on relaxed Si₀.₅Ge₀.₅(001)", "N in place of the X (X is the site's own atom), at the dangling bond that H107 leaves in a stack of SiO₂ on relaxed Si₀.₇₅Ge₀.₂₅(001), and in stacks of the same bonding, by the channel's share of Ge"], "model": "The clean cell has 212 atoms and is 11.1 × 11.1 Å in the plane. It repeats 18 Å of Si₀.₅Ge₀.₅ and 12 Å of amorphous SiO₂, with no vacuum. In the plane the Si₀.₅Ge₀.₅ has r²SCAN's lattice constant (a = 5.550 Å). The alloy is ordered, but its atoms that bond to the film's anions are all Si, and those that bear H are Ge. Its band edges are those of a 16-atom cell, which in r²SCAN lay within 0.06 eV (about 10% of the gap) of the mean of six random 64-atom ones. The film is one small, fully bonded network of about 2.2 g/cm³, which stands in for the glass. The channel's atoms with one, two and three bonds to O number 5, 2 and 1 at interface 1, and 4, 3 and 2 at interface 2. The cell is one of 48 networks that were annealed by switching bonds under a model of springs, with four H atoms on chosen sorts of site. The learned potential PET-MAD relaxed the lowest, and r²SCAN chose among eight for a low energy, a clean gap, a small field in the channel and a usual density. The cell was aged until 47 anneals and pushes with PET-MAD proposed nothing that r²SCAN put 0.01 eV lower. r²SCAN then relaxed its atoms and its period. A real interface has many local structures, and this is only one.", "method": "Plane-wave PAW DFT in our DFT code, with waves that fade out about a cutoff of 510 eV and end at 561, the one k-point (¼, ¼, ¼) and 0.01 eV of Gaussian smearing. The meta-GGA r²SCAN and the screened hybrid HSE06 each relaxed all the atoms, at a fixed lattice. The learned potential PET-MAD, which knows no charge, relaxed 12 starts of the bare defect and 17 with the passivant, and proposed their forms. Rough neutral single points, and then the relaxed states' orbitals, suggested which charges could be stable with the Fermi level between about -1.6 and 2.5 eV on HSE06's scale below. No charge past ±4 was tried, nor past ±2 in a cell that differs from the clean one only by an O atom or an added H. r²SCAN relaxed the likeliest forms, and any that were built by rule, with the charge +1, 0 or −1 when bare and +2, +1, 0, −1 or −2 with the passivant. HSE06 relaxed the lowest of them, and further starts. Each charge's lowest state was then solved again with a free spin and a search for lower electronic states. A charge counts only if it stays at the defect, and its periodic images are removed by this study's own solution of Komsa and Pasquarello's model for layered dielectrics. The single points are only of the charges that HSE06 holds. So small a cell can't show a shallow level. A layer's band edges are calculated apart, in the same functional on a k-mesh, and lined up by the potential at its inner atoms. They are the bulk material's, and lack a thin layer's confinement, though a monolayer's are those of the lone sheet. A crystal's have r²SCAN's shift from spin–orbit coupling, which nothing else has, and a glass's lie in the tails of its bands. No energy has vibrations or temperature.", "known_errors": "Against 10 measured activation energies of H₂'s reaction with dangling bonds and of the H's loss, with zero-point terms, HSE06 was 0.35 eV off on average (16% of their size). That missed our marks, but beat predicting no change between like cases. The others' mean misses were: HISS 0.36 eV (17%), r²SCAN 0.39 eV (18%). At the Si and Ge of a channel, its barriers counted from H₂ in the gas were on average 0.33 eV too low (21%), and its energies to free an H atom 0.48 eV too high (18%). Some of the measured barriers count from H₂ dissolved in the oxide, which could move that first error by 0.1 eV (6%) either way. Those are all in Si, SiGe, SiC or SiO₂, and no other material's, passivant's or step's energy was checked. r²SCAN's anharmonic X–H stretches were on average 2.6% from 12 measured ones, some of them on free surfaces. That failed our check, as it did no better between like cases than predicting no change. Against 10 measured levels of dangling bonds at Si and SiC under SiO₂, HSE06 was 0.58 eV off on average (28% of the gap). That failed our check, as it did no better between like cases than predicting no change. On Si its +1/0 levels were on average 0.31 eV too low (28%), and its 0/−1 levels 0.13 eV too high (12%). On SiC those of a C adatom over a second-layer C, which may not be the measured centre, were 2.01 eV too high (62%). Against 46 measured levels of main-group defects in bulk crystals, placed in the middle of such stacks' channels, HSE06 gave a value for 43, and was 0.13 eV off on average (7% of the gap). That missed our marks, but beat predicting no change between like cases. Against 24 measured levels of transition metals placed likewise, HSE06 was 0.18 eV off on average (13% of the gap). That passed our check. Against 9 measured levels in insulators, which are less surely assigned, HSE06 gave a value for 7, and was 0.54 eV off on average (8% of the insulator's calculated gap), mostly too low. That missed our marks, but beat predicting no change between like cases. Against 36 measured valence offsets at insulators, HSE06 was 0.73 eV off on average (36% of their size), mostly too low. That missed our marks, but beat predicting no change between like cases. HSE06's isotropic hyperfine couplings were a median of 22% from 9 measured ones. That missed our marks, but beat predicting no change between like cases. This stack's HSE06 barrier for electrons from Si₀.₅Ge₀.₅ into amorphous SiO₂, as a mean over its interfaces, is 0.82 eV (27%) under one laboratory's measurement. A 4×4 k-mesh moved r²SCAN's formation energies of seven defects by up to 0.03 eV (about 1%) in a stack on Si that is 12 Å wide, and a Si vacancy's by 0.18 eV (about 5%) in one of 11 Å. The search for forms had one round unless the method says two, and it can miss a lower one, above all in a glass. After one round, a harder search put some charge over 0.1 eV lower in r²SCAN in 18 of 70 random defects, by 0.55 eV on average (19% of those formation energies) and up to 1.3. After two, a third round did so in 8 of 50 others, by 0.47 eV on average (23% of those formation energies) and up to 1.0. A state with fewer than two unpaired electrons had our DFT code's light search for lower electronic states, and its standard one lowered none of 180 such states. In 139 defects, VASP's r²SCAN levels on the same structures differed by 0.02 eV on average (0.8% of the first layer's HSE06 gap). In 73 cases drawn at random, a wider search from another seed found a passivated form over 0.1 eV lower in r²SCAN for 21, by up to 3.44 eV (74% of its binding energy). In 69 cases, VASP's r²SCAN binding energy on the same structures differed by 0.03 eV on average (0.5%).", "notes": ["Where a charge has rebonded, that goes into its binding and reaction energies too.", "With the passivant: In HSE06's charge +2 and +1 every held start rebonded, so that the defect left the site at which it was made, or spread into the glass. A level to a charge that stayed includes that rearrangement, which needn't be undone when the carrier returns.", "With the passivant: At a level outside the gap of Si₀.₅Ge₀.₅, one of the two charges would in time give its carrier to those bands. It stays at the defect here, since this thin cell's gap is wider or its own atoms hold it."], "conventions": "Edges, levels and orbitals count from each functional's own valence edge of Si₀.₅Ge₀.₅, where that layer comes nearest to the bare defect. A built-in field makes that edge vary with depth, which moves any energy that changes the charge. A binding energy is what it takes to remove the passivant, and a reaction energy is negative where passivation gives energy off. A solid element has its r²SCAN structure, a dense k-mesh, and no spin unless it's Cr, Mn, Fe, Co or Ni. An energy at an edge or at mid-gap has the Fermi level there in Si₀.₅Ge₀.₅, and each defect in its lowest held charge. Atoms keep their numbers in the clean stack, added ones follow those, and z runs across the layers. Each near atom is at its periodic image nearest the defect, so a bond may cross the cell's edge. An IAO charge is an atom's charge in our DFT code's intrinsic atomic orbitals.", "band_edges_eV": {"HSE06": {"Si₀.₅Ge₀.₅": {"valence": 0.0, "conduction": 0.93}, "amorphous SiO₂": {"valence": -4.28, "conduction": 3.19}}, "HISS": {"Si₀.₅Ge₀.₅": {"valence": 0.0, "conduction": 1.18}, "amorphous SiO₂": {"valence": -4.83, "conduction": 3.71}}, "TASK": {"Si₀.₅Ge₀.₅": {"valence": 0.0, "conduction": 0.9}, "amorphous SiO₂": {"valence": -4.03, "conduction": 4.47}}, "r²SCAN": {"Si₀.₅Ge₀.₅": {"valence": 0.0, "conduction": 0.6}, "amorphous SiO₂": {"valence": -3.65, "conduction": 2.71}}, "G₀W₀ from HSE06, in the bulk crystal, on HSE06's scale, with no like correction to the defect's levels": {"known_error": "G₀W₀'s edges aren't shown to be better than the hybrids'. It has no vertex terms or vibrations, its gap of Si is 1.41 eV, or 26% over the 1.12 measured at room temperature, and a start from r²SCAN made seven crystals' gaps 6 to 15% narrower.", "Si₀.₅Ge₀.₅": {"valence": -0.55, "conduction": 0.62}}}, "reaction_energy_at_mid-gap_eV": {"exchanging atoms with N₂ molecules and Ge": {"HSE06": -0.57, "HISS": -0.53, "r²SCAN": -0.66}}, "effect on the gap of Si₀.₅Ge₀.₅": {"bare, it has a deep level in the gap; with the passivant, it is neutral across the gap": ["HSE06", "HISS", "TASK", "r²SCAN"]}, "lowest_held_charges_as_the_Fermi_level_rises_through_that_gap": {"bare": {"HSE06": ["+1", "0", "−1"], "HISS": ["+1", "0", "−1"], "TASK": ["0", "−1"], "r²SCAN": ["0", "−1"]}, "passivated": {"HSE06": ["0"], "HISS": ["0"], "TASK": ["0"], "r²SCAN": ["0"]}}, "charge_transition_levels_eV": {"bare": {"+1/0": {"HSE06": 0.03, "HISS": 0.14, "TASK": -0.24, "r²SCAN": -0.22}, "0/−1": {"HSE06": 0.61, "HISS": 0.89, "TASK": 0.51, "r²SCAN": 0.37}}, "passivated": {"+2/+1, which are never the lowest together in HSE06": {"HSE06": -0.39, "HISS": -0.36, "TASK": -0.63}, "+2/0": {"HSE06": -0.85, "HISS": -0.75, "TASK": -1.11, "r²SCAN": -0.94}, "+1/0, which are never the lowest together in HSE06": {"HSE06": -1.3, "HISS": -1.14, "TASK": -1.59, "r²SCAN": -1.41}, "0/−1": {"HSE06": 1.15, "HISS": 1.39, "TASK": 0.97, "r²SCAN": 0.84}, "−1/−2": {"HSE06": 1.17, "HISS": 1.45, "TASK": 1.09, "r²SCAN": 0.89}}}, "agreement_of_the_functionals": {"all_give_the_reaction_with_the_elements_one_sign": true}, "bare_at_mid-gap_in_HSE06": [{"charge": "0", "net_spin_moment_mu_B": 1, "atoms": [{"atom": "Ge100", "bonds_angstrom": {"Si92": 2.366, "Si97": 2.428, "Ge93": 2.439}, "bond_angles_degrees": [100.7, 109.2, 119.4], "iao_charge": -0.04, "iao_charge_in_the_clean_stack": 0.01}], "largest_move_of_a_host_atom_angstrom": {"within 5 Å": 0.09, "beyond": 0.07}, "hirshfeld_spins": {"Ge100": 0.52}, "hyperfine_couplings_MHz": [{"atom": "Ge100", "isotope": "Ge-73", "isotropic": -144.2, "principal_values": [-197.7, -117.5, -117.4]}, {"atom": "Si83", "isotope": "Si-29", "isotropic": -34.2, "principal_values": [-39.3, -32.4, -31.0]}, {"atom": "Si97", "isotope": "Si-29", "isotropic": -18.9, "principal_values": [-26.8, -15.4, -14.4]}, {"atom": "Ge77", "isotope": "Ge-73", "isotropic": -14.3, "principal_values": [-18.1, -12.5, -12.2]}], "localised_orbitals": [{"eV": -0.28, "spin": "up", "filling": 1.0, "share_on_the_near_atoms": 0.72, "largest_shares": {"Ge100": 0.38, "Ge93": 0.06, "Si92": 0.06}}, {"eV": 1.0, "spin": "down", "filling": 0.0, "share_on_the_near_atoms": 0.65, "largest_shares": {"Ge100": 0.32, "Si92": 0.06, "Ge93": 0.05}}], "included_correction_for_periodic_images_eV": 0.0}], "passivated_in_HSE06": [{"charge": "+2", "net_spin_moment_mu_B": 0, "atoms": [{"atom": "N213", "bonds_angstrom": {"Si92": 1.695, "Si97": 1.796, "Si83": 1.868}, "bond_angles_degrees": [94.4, 99.6, 142.9], "iao_charge": -1.0}], "new_bonds_angstrom": {"Si83–N213": 1.87, "Si92–N213": 1.7, "Si97–N213": 1.8}, "largest_move_of_a_host_atom_angstrom": {"within 5 Å": 0.53, "beyond": 0.55}, "localised_orbitals": [{"eV": -0.17, "spin": "both", "filling": 0.0, "share_on_the_near_atoms": 0.58, "largest_shares": {"Ge93": 0.26, "Si92": 0.13}}, {"eV": -0.02, "spin": "both", "filling": 0.0, "share_on_the_near_atoms": 0.65, "largest_shares": {"Si92": 0.22, "Ge93": 0.17, "N213": 0.06, "Si72": 0.04}}], "included_correction_for_periodic_images_eV": 0.1}, {"charge": "+1", "net_spin_moment_mu_B": 1, "atoms": [{"atom": "N213", "bonds_angstrom": {"Si92": 1.689, "Si97": 1.793, "Si83": 1.86}, "bond_angles_degrees": [95.7, 100.3, 144.8], "iao_charge": -1.0}, {"atom": "Ge93", "bonds_angstrom": {"Si87": 2.353, "Si101": 2.395, "Ge82": 2.463}, "bond_angles_degrees": [108.6, 109.7, 112.5], "iao_charge": -0.1, "iao_charge_in_the_clean_stack": -0.11}], "new_bonds_angstrom": {"Si83–N213": 1.86, "Si92–N213": 1.69, "Si97–N213": 1.79}, "largest_move_of_a_host_atom_angstrom": {"within 5 Å": 0.53, "beyond": 0.55}, "hirshfeld_spins": {"Ge93": 0.53}, "hyperfine_couplings_MHz": [{"atom": "Ge93", "isotope": "Ge-73", "isotropic": -126.6, "principal_values": [-180.4, -100.0, -99.4]}, {"atom": "Si78", "isotope": "Si-29", "isotropic": -35.8, "principal_values": [-45.1, -31.8, -30.4]}, {"atom": "Si94", "isotope": "Si-29", "isotropic": -24.3, "principal_values": [-36.1, -18.9, -17.9]}, {"atom": "Si101", "isotope": "Si-29", "isotropic": 6.2, "principal_values": [-4.2, 10.5, 12.4]}], "localised_orbitals": [{"eV": 0.2, "spin": "down", "filling": 0.0, "share_on_the_near_atoms": 0.69, "largest_shares": {"Si92": 0.35, "N213": 0.06, "Ge75": 0.06, "Si99": 0.06}}, {"eV": 0.2, "spin": "up", "filling": 0.0, "share_on_the_near_atoms": 0.7, "largest_shares": {"Si92": 0.36, "N213": 0.07, "Ge75": 0.06, "Si99": 0.06}}, {"eV": 0.59, "spin": "down", "filling": 0.0, "share_on_the_near_atoms": 0.53, "largest_shares": {"Ge93": 0.39, "Si87": 0.07}}], "included_correction_for_periodic_images_eV": 0.03}, {"charge": "0", "net_spin_moment_mu_B": 0, "atoms": [{"atom": "N213", "bonds_angstrom": {"Si97": 1.786, "Si92": 1.795, "Ge93": 2.02}, "bond_angles_degrees": [111.1, 116.8, 126.7], "iao_charge": -0.95}], "new_bonds_angstrom": {"Si92–N213": 1.8, "Ge93–N213": 2.02, "Si97–N213": 1.79}, "largest_move_of_a_host_atom_angstrom": {"within 5 Å": 0.48, "beyond": 0.32}, "included_correction_for_periodic_images_eV": 0.0, "near_atoms_angstrom": {"N213": [0.0, 0.0, 0.0], "Si97": [-1.22, 1.22, 0.46], "Si92": [-0.78, -1.52, -0.54], "Ge93": [1.81, 0.7, -0.56], "O195": [-1.39, 1.12, 2.11], "Ge82": [0.68, 2.23, -2.08], "Si83": [-2.2, -0.58, -2.14], "Ge89": [-3.39, 0.74, -0.56], "Si90": [-0.67, 3.42, -0.51], "O183": [0.89, 2.26, 2.6], "Si74": [-0.76, 0.8, -3.4], "Ge84": [0.52, -3.21, -1.78], "Si99": [-2.6, -2.59, 0.77], "Si117": [-0.62, 2.11, 3.13], "O201": [2.73, -2.01, 1.88], "Si87": [3.37, -0.65, -1.87], "Si101": [3.46, 2.1, 0.75]}}, {"charge": "−1", "net_spin_moment_mu_B": 1, "atoms": [{"atom": "N213", "bonds_angstrom": {"Si97": 1.708, "Si92": 1.721}, "bond_angles_degrees": [118.4], "iao_charge": -1.03}, {"atom": "Ge93", "bonds_angstrom": {"Si87": 2.41, "Ge82": 2.476, "Si101": 2.481}, "bond_angles_degrees": [101.9, 103.4, 103.6], "iao_charge": 0.01, "iao_charge_in_the_clean_stack": -0.11}], "new_bonds_angstrom": {"Si92–N213": 1.72, "Si97–N213": 1.71}, "largest_move_of_a_host_atom_angstrom": {"within 5 Å": 0.42, "beyond": 0.34}, "hirshfeld_spins": {"Ge93": 0.33, "N213": 0.12, "Si87": 0.09, "Si101": 0.09}, "hyperfine_couplings_MHz": [{"atom": "Ge93", "isotope": "Ge-73", "isotropic": -340.6, "principal_values": [-365.4, -329.1, -327.3]}, {"atom": "Si87", "isotope": "Si-29", "isotropic": -66.7, "principal_values": [-84.0, -59.7, -56.5]}, {"atom": "Si101", "isotope": "Si-29", "isotropic": -57.5, "principal_values": [-76.2, -49.5, -46.9]}, {"atom": "N213", "isotope": "N-14", "isotropic": 65.7, "principal_values": [60.2, 60.8, 76.1]}], "localised_orbitals": [{"eV": 0.62, "spin": "up", "filling": 1.0, "share_on_the_near_atoms": 0.5, "largest_shares": {"Ge93": 0.27, "N213": 0.11, "Si87": 0.09, "Si101": 0.08}}], "included_correction_for_periodic_images_eV": 0.03}, {"charge": "−2", "net_spin_moment_mu_B": 0, "atoms": [{"atom": "N213", "bonds_angstrom": {"Si97": 1.659, "Si92": 1.675}, "bond_angles_degrees": [127.4], "iao_charge": -1.09}], "new_bonds_angstrom": {"Si92–N213": 1.68, "Si97–N213": 1.66}, "largest_move_of_a_host_atom_angstrom": {"beyond": 0.29}, "localised_orbitals": [{"eV": 0.81, "spin": "both", "filling": 1.0, "share_on_the_near_atoms": 0.51, "largest_shares": {"Ge93": 0.27, "N213": 0.11, "Si87": 0.1, "Si101": 0.08}}], "included_correction_for_periodic_images_eV": 0.12}], "run_times": ["r²SCAN relaxation in our DFT code, 10 runs (211 to 212 atoms): 49 to 339 s each on 16 vCPUs (AMD EPYC, Intel Xeon).", "search of the defect's forms with the learned potential PET-MAD, 2 runs (211 atoms): 132 to 255 s each on 16 vCPUs (AMD EPYC, Intel Xeon).", "r²SCAN single point with a search for lower states in our DFT code, 4 runs (211 to 212 atoms): 142 to 267 s each on 16 vCPUs (AMD EPYC, Intel Xeon).", "r²SCAN rough single points on the proposed forms in our DFT code, 4 runs (211 atoms): 31 to 147 s each on 16 vCPUs (AMD EPYC 9755, Intel Xeon, Intel Xeon 6975P-C).", "HSE06 relaxation in our DFT code (212 atoms): 384 s on 16 vCPUs (AMD EPYC).", "HSE06 single point with a search for lower states in our DFT code, 6 runs (211 to 212 atoms): 34 to 38 s each on one H100.", "HSE06 relaxation in our DFT code, 3 runs (211 atoms): 19 to 25 s each on one H200.", "HSE06 single point with a search for lower states in our DFT code, 3 runs (211 atoms): 31 to 44 s each on one H200.", "HISS single point with a search for lower states in our DFT code, 3 runs (211 atoms): 619 to 1,422 s each on 32 vCPUs (Intel Xeon).", "HISS single point with a search for lower states in our DFT code (212 atoms): 56 s on one H200.", "TASK single point with a search for lower states in our DFT code, 4 runs (211 to 212 atoms): 108 to 232 s each on 16 vCPUs (AMD EPYC, Intel Xeon).", "r²SCAN relaxation in our DFT code, 13 runs (211 to 212 atoms): 13 to 23 s each on one H100.", "r²SCAN single point with a search for lower states in our DFT code, 5 runs (211 atoms): 12 to 33 s each on one H100.", "HSE06 relaxation in our DFT code, 5 runs (211 atoms): 15 to 28 s each on one H100.", "HISS single point with a search for lower states in our DFT code, 5 runs (211 atoms): 48 to 49 s each on one H100.", "TASK single point with a search for lower states in our DFT code, 5 runs (211 atoms): 11 to 15 s each on one H100."]}